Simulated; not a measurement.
{"formula": "Co2NiGe", "space_group": "I4/mmm", "property": "plasma frequency and Fermi velocity", "method": {"name": "r²SCAN", "program": "The DFT code and BoltzTraP2 26.3.1", "known_error": "In our tests on 28 metals, its plasma frequencies missed the measured ones by 13% in the median and were mostly too high, most of all in the magnets Fe and FeSn, at 1.7 and 2.6 times the measured."}, "notes": ["BoltzTraP2 interpolated the bands from 380 irreducible k-points. The sums over the Fermi surface are at 300 K, without spin–orbit coupling. The plasma frequency is Drude's, unscreened. All electrons are taken to have one mean free path λ, which isn't calculated. Correlations that make electrons heavier are left out.", "These are the figures of the magnetic order that is given, and can change much with that order.", "The remaining notes are on the crystal's structure and ground state.", "r²SCAN puts the magnetic metals Cr, Fe and Co too low in energy beside many of their compounds, so one that has been made can seem unstable, most of all where that element is among its competing phases.", "r²SCAN can give a metal moments that are too large, or that the real one lacks, and can choose the wrong order."], "caution": "The crystal's structure or ground state is in some doubt; see the notes after the results.", "values": {"plasma_frequency_eV": 6.1, "rms_fermi_velocity_1e5_m_per_s": 4.73, "resistivity_times_mean_free_path_1e-16_ohm_m2": 7.72, "lowest_plasma_frequency_eV": 5.99, "highest_plasma_frequency_eV": 6.15, "resistivity_times_mean_free_path_along_best_axis_1e-16_ohm_m2": 6.72, "resistivity_times_mean_free_path_along_worst_axis_1e-16_ohm_m2": 11.0, "spin_polarisation_of_current_percent": 60}, "structure": {"cell": {"a": 3.523, "c": 7.315}, "sites": [["Co", "4d", 0, 0.5, 0.25], ["Ni", "2a", 0, 0, 0], ["Ge", "2b", 0, 0, 0.5]], "relaxed_in": "r²SCAN", "starting_structure": "a calculated one from the Alexandria database"}, "ground_state": {"method": "r²SCAN", "program": "dft", "energy_above_hull_meV_per_atom": 109, "magnetic_order": "ferromagnetic", "kind_of_order_is_decided_in_this_method": false}, "notes_on_the_results": {"notes": ["The plasma frequency is 6.15 eV in the ab plane and 5.99 along c, with a root mean square of 6.10.", "The resistivity times λ is 6.72 × 10⁻¹⁶ Ω m² in the ab plane and 11.0 along c, with a harmonic mean of 7.72.", "The mean plasma frequency is 5.45 eV for the majority spin and 2.72 eV for the minority spin, which add in squares. In these sums the two spins have 0.20 and 0.52 states per eV and atom, with root-mean-square velocities of 8.07 and 2.48 × 10⁵ m/s. With one relaxation time, the current's spin polarisation is 60%, in favour of the majority spin.", "The remaining notes are on the crystal's structure and ground state.", "Another structure of this formula, one built by analogy with a form of Co₂FeGe, in space group Fm-3m, lies 14 meV per atom below the crystal.", "The magnetic order is undecided, since the lowest states are too close to rank with confidence."]}, "run_times": {"this_property": ["r²SCAN single point with band energies, 3 runs (4 atoms, 4,800 k-points, spin-polarised): from 12 s (bands at 153 k-points) to 16 s (bands at 320 k-points) on 16 vCPUs (AMD EPYC), summing to 40 s.", "BoltzTraP2, band interpolation and Boltzmann transport, 2 runs (4 atoms): 18 s (8 bands, 153 irreducible k-points) and 22 s (9 bands, 380 irreducible k-points) on 4 vCPUs (Intel Xeon).", "Together these used 13 vCPU-minutes."]}}